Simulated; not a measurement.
{"formula": "NdRu2P2", "space_group": "I4/mmm", "property": "Raman spectrum", "method": {"name": "harmonic modes at Γ, from force constants by perturbation theory in r²SCAN", "program": "Our DFT code, with our own scripts for the modes and their symmetries", "known_error": "In our tests on 8 metals, half of 23 measured Raman lines were met within 2.1%, but three were 13 to 15% off."}, "notes": ["Only a few kinds of bond are examined in naming a mode's motion, so it may also stretch others.", "The lines' areas aren't calculated.", "The k-points can move a metal's low modes far: in our tests a denser mesh raised one by half in one metal, and made a large imaginary one real in another.", "Wavevectors q are in the reciprocal axes of the conventional cell.", "Our tests of these vibrations against measurement had no crystal with a partly filled 4f shell in the core.", "The remaining notes are on the crystal's structure and ground state.", "Nd is calculated as trivalent, with its 4f electrons held in the core, so their moment and levels are left out. Its PAW file is pslibrary's, regenerated with an added f projector that was set by agreement with VASP."], "caution": "Some of these results are doubtful; see the notes after them.", "structure": {"cell": {"a": 4.027, "c": 10.419}, "sites": [["Nd", "2a", 0, 0, 0], ["Ru", "4d", 0, 0.5, 0.25], ["P", "4e", 0, 0, 0.3611]], "relaxed_in": "r²SCAN", "starting_structure": "a calculated one from the Materials Project"}, "values": {"lines_allowed_by_symmetry": 4, "strongest_line_cm-1": null, "strongest_line_percent_of_area": null, "strongest_line_efficiency_1e-9_per_cm_per_sr": null, "total_efficiency_1e-9_per_cm_per_sr": null, "lines": [{"frequency_cm-1": 148, "symmetry": "B1g", "kinetic_energy_and_motion": "Ru 100%"}, {"frequency_cm-1": 225, "symmetry": "Eg", "kinetic_energy_and_motion": "Ru 66%, P 34%"}, {"frequency_cm-1": 359, "symmetry": "Eg", "kinetic_energy_and_motion": "P 66%, Ru 34%; stretches Ru–P"}, {"frequency_cm-1": 386, "symmetry": "A1g", "kinetic_energy_and_motion": "P 100%"}], "optical_modes_by_where_symmetry_allows_them": {"Raman": "A1g + B1g + 2Eg", "infrared": "2A2u + 2Eu"}}, "ground_state": {"method": "r²SCAN", "program": "our DFT code", "energy_above_hull_meV_per_atom": 0, "magnetic_order_without_4f_moments": "none"}, "notes_on_the_results": {"notes": ["In r²SCAN the crystal has no gap, so any laser would be in resonance.", "Its harmonic spectrum, by frozen waves, has a mode of 39i cm⁻¹ at q = (1/2, 0, 1/2), so the crystal may distort at 0 K, and all of this is for the undistorted structure."]}, "run_times": {"this_property": ["Our DFT code, r²SCAN DFPT Γ-point phonons with their ground state (5 atoms, 1,125 k-points): 2.6 min on 16 vCPUs (Intel Xeon)."]}}